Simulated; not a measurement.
{"formula": "Bi2CuO4", "space_group": "I4cm", "property": "magnetic ground state among collinear orders", "method": {"name": "r²SCAN+U (U = 3 eV on Cu)", "program": "dft", "known_error": "It can choose the wrong order, or give one to a crystal that really has none, and on three antiferromagnets of divalent Cu in our tests, r²SCAN with a U made the strongest coupling 1.3 to 1.9 times the measured one. Its competing phases and elements may have used one too. Put on one zero, their energies agreed within 0.13 meV per atom in nine of ten, but about one magnetic run in fifty ended in another state."}, "notes": ["The moments are spins alone, and a site's is that within a sphere whose radius is about 0.4 of its atom's shortest bond.", "The values with spin–orbit coupling rest on a further run, with no atom moved and the spins started along c. All the others leave it out.", "A real form can lie above another if it is made at high pressure or temperature. DFT can also misrank two forms, as r²SCAN puts rutile above anatase, and hcp Co above bcc.", "In our tests on ten oxides and oxychlorides of divalent Cu, the gap in r²SCAN with a U missed measured ones by 0.4 eV on average, and was from 1.0 too narrow to 0.4 too wide.", "Where Cu is beyond divalent, the gap and the moments can be false: r²SCAN with a U gave both to LaCuO₃, whose films are paramagnetic metals (Wang et al., arXiv:2504.07369, 2025)."], "caution": "Some of these results are doubtful; see the notes after them.", "values": {"magnetic_order": "antiferromagnetic", "kind_of_order_is_decided_in_this_method": true, "net_moment_μB_per_formula_unit": 0.0, "site_moments_μB": {"Cu": [0.64, -0.64], "O": [0.06, -0.06]}, "with_spin_orbit": {"sizes_of_spin_moments_μB": {"Cu": 0.63}}, "without_it_on_the_same_k_points": {"sizes_of_spin_moments_μB": {"Cu": 0.64}}, "list_of_orders": [{"order": "the ground state's order (spins opposed in all of the Cu–Cu pairs at 2.76 Å and all at 6.28 Å)", "energy_meV_per_magnetic_atom": -36}, {"order": "spins opposed in none of the Cu–Cu pairs at 2.76 Å and all at 6.28 Å", "energy_meV_per_magnetic_atom": -33}, {"order": "spins opposed in half of the Cu–Cu pairs at 2.76 Å and half at 6.28 Å", "energy_meV_per_magnetic_atom": -18.4}, {"order": "spins opposed in all of the Cu–Cu pairs at 2.76 Å and half at 6.28 Å", "energy_meV_per_magnetic_atom": -18.3}, {"order": "parallel spins", "energy_meV_per_magnetic_atom": 0}]}, "structure": {"cell": {"a": 8.874, "c": 5.526}, "sites": [["Bi", "8c", 0.1698, 0.6698, 0], ["Cu", "4a", 0, 0, 0.2051], ["O", "16d", 0.1122, 0.1865, 0.1893]], "relaxed_in": "r²SCAN+U (U = 3 eV on Cu)", "starting_structure": "a calculated one from the Alexandria database"}, "ground_state": {"method": "r²SCAN+U", "program": "dft", "energy_above_hull_meV_per_atom": 91}, "notes_on_the_results": {"notes": ["By their coarse meshes of k-points, the list's energies can be several meV off.", "The crystal lies 91 meV per atom above another structure of this formula, a measured one (COD 1006031) in space group P4/ncc.", "Spins are opposed in all of the Cu–Cu pairs at 2.76 Å. The spins form alternating (101) layers, 2.3 Å apart.", "This is the lowest state found from eight collinear starts. The list's distances and energies, per Cu, are from rougher runs with fewer k-points, on the structure relaxed from parallel spins. With the two compared states relaxed and with the full k-points, this state lies 36 meV per Cu below parallel spins. The list leaves out further states, from −16.8 up.", "The electrons with a U may settle in several states, and this is the lowest that a search found in this cell."]}}